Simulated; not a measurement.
{"formula": "Mg3Cu8In", "space_group": "R3m", "property": "optical response and colour of a metal", "method": {"name": "r²SCAN", "program": "dft", "known_error": "In our tests on 21 metals, its reflectance near 633 nm missed the measured one by 4 percentage points in the median, but by 19 to 28 in copper, TiN and AuAl₂, and in an earlier test by 38 in VN."}, "notes": ["The spectrum is that of independent particles, without local fields or spin–orbit coupling. The free electrons' damping isn't calculated, but taken as 0.1 eV. The transitions between bands are smeared by 0.1 eV, and their lifetimes, which would smooth peaks and dips, are left out.", "A reflectance is a flat surface's at normal incidence, and the colour is that of its mirror reflection in daylight. They and ε are means over polarisations. The film is free-standing and has that mean ε, and the sunlight is AM1.5G. The sphere is far smaller than the wavelength, and a value for a range is a mean over photon energy.", "r²SCAN puts the filled d bands of Cu too high, so any transitions from them begin too low, in a true metal by some tenths of an eV.", "The lowest plasmon is taken as the first energy at which ε₁ rises through zero with an ε₂ under 2, or under 5 if that zero is sharp. The strongest peak of energy loss can lie far higher. Over 8 eV ε₁ often grazes zero, so the plasmon can be many eV wide, and another zero could have counted. Its energy hasn't been tested against measurement."], "values": {"unscreened_plasma_energy_of_free_electrons_eV": 6.24, "least_unscreened_plasma_energy_over_polarisations_eV": 6.0, "polarisation_of_plasmon_and_onset": "along c", "lowest_plasmon_eV": 11.76, "interband_onset_eV": null, "reflectance_percent": {"450 nm": 62, "550 nm": 69, "633 nm": 69, "650 nm": 68}, "permittivity_at_633_nm": {"ε1": -12, "ε2": 15}, "interband_ε2": {"0.5 eV": 139, "0.75 eV": 38, "1 eV": 14, "1.25 eV": 8.0, "1.5 eV": 6.7, "2 eV": 14, "3 eV": 8.1, "5 eV": 4.6}, "plasmonic_quality_−ε1/ε2_at_633_nm": 0.84, "colour_CIELAB": {"L*": 86, "a*": 1, "b*": 5, "C*": 6}, "sunlight_absorbed_by_an_opaque_piece_percent": 22, "daylight_through_a_10_nm_film_percent": 32, "width_of_hyperbolic_range_eV": 0.0, "absorption_of_a_small_sphere_in_water_um2_per_um3": {"400 to 700 nm": 21, "700 to 1350 nm": 3.0}, "mean_interband_ε2_from_800_to_2500_nm": 29}, "structure": {"cell": {"a": 4.925, "c": 24.212}, "sites": [["Mg", "3a", 0, 0, 0], ["Mg", "3a", 0, 0, 0.1248], ["Mg", "3a", 0, 0, 0.4993], ["Cu", "3a", 0, 0, 0.3123], ["Cu", "3a", 0, 0, 0.812], ["Cu", "9b", 0.1662, 0.8338, 0.3961], ["Cu", "9b", 0.1668, 0.8332, 0.8947], ["In", "3a", 0, 0, 0.6244]], "relaxed_in": "r²SCAN", "starting_structure": "a calculated one from the Alexandria database"}, "ground_state": {"method": "r²SCAN", "program": "dft", "energy_above_hull_meV_per_atom": 1, "magnetic_order": "none"}, "notes_on_the_results": {"notes": ["The free electrons' plasma energy is 6.24 eV (6.0 across c and 6.7 along c). The plasmon is given for light polarised along c, where the crystal conducts best. With the transitions between bands, the lowest plasmon lies at 11.76 eV, where that polarisation's ε₁ rises through zero and ε₂, with the free electrons' part, is 1.2.", "Up to 8 eV, the mean ε₂ of the transitions between bands has a local peak of 14 at 1.9 eV. For light polarised along c, the ε₂ of the transitions between bands is already over 1 at 0.3 eV, the lowest energy that is looked at, so no onset is given. A clear window, in which it stays under 1 just above the plasmon, is looked for only where the plasmon lies under 5 eV.", "The absorption of a small sphere of it in water has no strong, clear peak between 0.5 and 5 eV, but rises to 117 μm² per μm³ by 5 eV. The sphere's plasmon needs ε₁ near −3.5 and a small ε₂."]}, "run_times": {"this_property": ["r²SCAN single point with independent-particle optics (12 atoms, 392 k-points, 152 bands, k·p interpolation between the k-points): 2.3 min on 4 vCPUs (AMD EPYC)."]}}